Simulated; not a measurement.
{"formula": "CuSiO3·H2O", "space_group": "R-3", "property": "relaxed structure and ground state", "method": {"name": "HSEsol", "program": "dft", "in_general": "The crystal is relaxed with density functional theory in a plane-wave PAW code, using HSEsol, a hybrid of PBEsol with a quarter of exact exchange at short range, with spin. DFT starts from a learned potential's guess (PET-MAD or PET-OMat) where that lies near the starting structure, and from the starting structure too where the guess goes far. A few collinear magnetic orders are tried wherever a moment survives, and the relaxation keeps the starting symmetry unless such an order lowers it. All this is at 0 K, for perfectly ordered crystals, without zero-point energy, spin–orbit coupling, a Hubbard U or long-range dispersion forces. Here r²SCAN relaxes each crystal first and searches its magnetic orders. HSEsol then relaxes it again on a coarser k-mesh, and its energy is corrected to the usual mesh by the change that r²SCAN shows between the two. In HSE06, where we tested it, that leaves an error of about 2 meV per atom in an insulator, and up to 20 in a metal. Where both functionals give a crystal no moments and a gap of over 0.15 eV, and r²SCAN shows that the coarser mesh displaces its structure, that is corrected in the same way.", "caveats": ["HSEsol keeps HSE06's screening length, which HSE06's authors chose partly by its agreement with 13 solids' measured band gaps, and this crystal may have been among them."]}, "values": {"volume_Å3_per_atom": 9.71, "density_g_per_cm3": 3.37, "formation_energy_eV_per_atom": -1.732, "band_gap_eV": 4.24, "least_direct_gap_eV": 4.25, "magnetic_order": "antiferromagnetic", "net_spin_moment_μB_per_formula_unit": 0.0, "largest_atomic_spin_moment_μB": 0.77}, "structure": {"cell": {"a": 14.493, "c": 7.684}, "sites": [["Cu", "18f", 0.0015, 0.406, 0.434], ["H", "18f", 0.0299, 0.1527, 0.9583], ["H", "18f", 0.0602, 0.8852, 0.191], ["Si", "18f", 0.0402, 0.8237, 0.5419], ["O", "18f", 0.017, 0.7179, 0.4372], ["O", "18f", 0.0429, 0.8621, 0.0702], ["O", "18f", 0.066, 0.5586, 0.3823], ["O", "18f", 0.0727, 0.1803, 0.4144]], "relaxed_in": "HSEsol", "starting_structure": "a measured one from the Crystallography Open Database", "before_relaxation": {"space_group": "R-3", "cell": {"a": 14.566, "c": 7.778}, "sites": [["Cu", "18f", 0.0039, 0.4065, 0.437], ["H", "18f", 0.04, 0.146, 0.941], ["H", "18f", 0.053, 0.891, 0.18], ["Si", "18f", 0.0418, 0.8244, 0.5413], ["O", "18f", 0.0188, 0.7193, 0.4359], ["O", "18f", 0.0398, 0.8578, 0.0785], ["O", "18f", 0.0656, 0.5588, 0.3806], ["O", "18f", 0.0715, 0.1809, 0.4173]]}}, "measured": ["Measured at an unlisted temperature: a = 14.566 Å and c = 7.778 Å (Ribbe et al., American Mineralogist 62, 807, 1977; COD 9000576). The relaxed volume is 2.2% smaller. In the measured cell, the relaxed fractional coordinates put every atom but H within 0.09 Å of its measured place, and every H within 0.26 Å. A measured place of H is often rough, above all where it was found with X-rays, which hardly see H and put it too near the atom that it is bonded to."], "notes_on_the_results": {"notes": ["Relaxed CuSiO₃·H₂O: space group R-3, 48 atoms in the primitive cell, 9.71 Å³ per atom, 3.37 g/cm³", "Neighbours: Cu has 5 O (4 at 1.92 to 1.96 and 1 at 2.44 Å) [1 more O at 2.75 Å]. H1 has 1 O at 0.99 Å, and faces 1 O at 1.65 Å (O–H···O 161°). H2 has 1 O at 0.98 Å, and faces 1 O at 1.84 Å (O–H···O 173°). Si has 4 O (1 at 1.60, 1 at 1.61 and 2 at 1.64 Å) [SiO₄ tetrahedron, angles 106 to 113°]. O1 and O3 have 1 Si at 1.60 to 1.61 Å and 2 Cu at 1.92 to 1.96 Å. O2 has 2 H at 0.98 and 0.99 Å (110° apart) and 1 Cu at 2.44 Å. O4 has 2 Si at 1.64 Å (129° apart). The shortest Cu–Cu distance is 2.93 Å, Si–Si 2.96 Å and Cu–Si 3.08 Å.", "DFT ends in this structure both from the starting structure and from a learned potential's guess. Those two relaxations were in r²SCAN, from whose result HSEsol went on.", "Formation energy: −1.732 eV per atom, from fcc Cu (space group Fm-3m), H₂ molecules, Si (space group Fd-3m) and O₂ molecules.", "Magnetism: undecided, since the lowest states are too close to rank with confidence. One has a net moment of 0.3 μB per formula unit, and the results here are for another, which is antiferromagnetic, with no net moment. That doubt is from r²SCAN's search. Spins are opposed in all of the Cu–Cu pairs at 2.93 Å and in 2/3 at 3.13 Å. The spins form alternating (110) layers, 1.4 to 2.7 Å apart. The moments within atomic spheres, whose radii are about 0.4 of each atom's shortest bond and so grow with it, are Cu ±0.77; O1 ±0.10 and 0.00 μB. r²SCAN searched the magnetic orders from nine collinear starts, and its best with opposed spins was then relaxed in HSEsol, as were parallel spins. In HSEsol it lies 0.8 meV per Cu below them, which is too little to rank them. The order that can't be ranked against this one has a net moment. In r²SCAN itself, the best order with opposed spins lies 6.8 meV per Cu below parallel spins.", "r²SCAN had relaxed the crystal to 9.91 Å³ per atom.", "Band gap (HSEsol): 4.24 eV, indirect, from a point near k = (0.33, 0, 0.33) to the zone-boundary point k = (0.5, 0.5, 0). The least direct gap is 4.25 eV, at a point near k = (0.33, 0, 0.33). On this structure r²SCAN's gap is 1.78 eV, from a point near k = (0.18, 0.73, 0.44) to the zone-boundary point k = (0.5, 0.5, 0), and its least direct gap is 1.81 eV. Here k is in the reciprocal axes of the conventional cell."]}, "run_times": {"this_calculation": ["The learned potential PET-MAD, first guess at the structure, which DFT may not use (48 atoms): 19 s on 4 vCPUs (Intel Xeon).", "r²SCAN single point, 12 runs (48 atoms, spin-polarised): from 6 s (3×3×3 k-mesh, light settings) to 64 s (96 k-points) on 16 vCPUs, summing to 4.9 min.", "r²SCAN single point, 3 runs (48 atoms): from 16 s to 26 s (both of those: 5 k-points, spin-polarised) on 4 vCPUs (Intel Xeon), summing to 59 s.", "r²SCAN relaxation, 9 runs (48 atoms, spin-polarised): from 21 s (3×3×3 k-mesh, 7 steps) to 94 s (3×3×3 k-mesh, 6 steps) on 16 vCPUs, summing to 8.2 min.", "HSEsol single point, 4 runs (48 atoms, 5 k-points, spin-polarised): 2.2 to 6.1 min each on 16 vCPUs, summing to 17 min.", "PBEsol+U single point, 4 runs (48 atoms, spin-polarised): from 11 s (5 k-points) to 36 s (8 k-points) on 4 vCPUs (Intel Xeon), summing to 85 s.", "PBEsol+U search for the lowest filling of the orbitals, 2 runs (48 atoms, spin-polarised, light settings): 79 s (8 k-points) and 2.7 min (5 k-points) on 4 vCPUs (Intel Xeon).", "HSEsol relaxation, 2 runs (48 atoms, 5 k-points, spin-polarised): 16 min (8 steps) and 28 min (10 steps) on 16 vCPUs.", "r²SCAN single point with band energies, 2 runs (48 atoms, 96 k-points, spin-polarised): 2.9 min (bands at 131 k-points) and 3.6 min (bands at 68 k-points) on 16 vCPUs.", "HSEsol single point with band energies (48 atoms, 3×3×3 k-mesh, bands at 4 k-points, spin-polarised): 12 min on 32 vCPUs (Intel Xeon).", "Together these used 29 vCPU-hours."]}}